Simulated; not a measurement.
{"formula": "Cr2MnSnN", "space_group": "P4/mmm", "property": "Bader charges", "method": {"name": "r²SCAN, with Bader's analysis of the density", "program": "our DFT code", "known_error": "In our tests on over 100 crystals, our DFT code's and VASP's mean charges of an element differed by 0.01 e in the median, and by about 0.3 e at most, in perchlorates, where our DFT code's match a calculation with all the electrons."}, "notes": ["A Bader charge is not an oxidation state: in a salt it's usually smaller, and in an alloy it also counts how the atoms share the space.", "Our own script averages the atoms' charges, and gives any maximum of the density on a bond between two like atoms of a non-metal or metalloid to those atoms.", "Electrons between the atoms, as in an electride, count as an atom's unless the density has a maximum there.", "The values leave out spin–orbit coupling.", "The remaining notes are on the crystal's structure and ground state.", "r²SCAN can give a metal moments that are too large, or that the real one lacks, and can choose the wrong order.", "r²SCAN's large moments on Cr made several metals' volumes over 5% too large in our tests.", "r²SCAN puts the magnetic metals Cr, Fe and Co too low in energy beside many of their compounds, so this crystal's energy above the hull may be too high."], "caution": "The crystal's structure or ground state is in some doubt; see the notes after the results.", "values": {"mean_charges_e": {"Cr": 0.85, "Mn": 0.82, "Sn": -0.8, "N": -1.71}, "mean_basin_volumes_Å3": {"Cr": 11.6, "Mn": 11.6, "Sn": 24.1, "N": 10.6}}, "structure": {"cell": {"a": 4.135, "c": 4.065}, "sites": [["Cr", "2e", 0, 0.5, 0.5], ["Mn", "1a", 0, 0, 0], ["Sn", "1c", 0.5, 0.5, 0], ["N", "1b", 0, 0, 0.5]], "relaxed_in": "r²SCAN", "starting_structure": "a calculated one from the Alexandria database"}, "ground_state": {"method": "r²SCAN", "program": "our DFT code", "energy_above_hull_meV_per_atom": 84, "magnetic_order": "antiferromagnetic"}, "notes_on_the_results": {"notes": ["The remaining notes are on the crystal's structure and ground state.", "In its magnetic order, a distortion strains the crystal by up to 0.5% and shifts atoms by up to 0.10 Å, which is averaged out in the structure that is given."]}, "run_times": {"this_property": ["Our DFT code, r²SCAN single point with Bader charges (10 atoms, 648 k-points, spin-polarised): 35 s on 16 vCPUs (AMD EPYC)."]}}